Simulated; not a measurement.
{"formula": "Na3TaSeS3", "space_group": "R3m", "property": "electric field gradients and quadrupole couplings", "method": {"name": "r²SCAN+rVV10", "program": "dft", "known_error": "In our tests on 74 crystals, 83 quadrupole couplings of various elements lay typically 10% from the measured ones, and within 25% four times in five, though small ones can be far off."}, "notes": ["The gradients are for atoms at rest. Vzz is the tensor's principal value of largest size. A coupling is the size of eQVzz/h, for the isotope's tabulated quadrupole moment Q (Stone, IAEA, INDC(NDS)-0833, 2021).", "Spin–orbit coupling is left out, which can move the gradients at and beside Ta. In our tests it moved some heavy elements' by next to nothing, and Bi's in Bi₂Se₃ by over half.", "The remaining notes are on the crystal's structure and ground state.", "The gap in r²SCAN+rVV10 is typically 20 to 30% too narrow, by our tests."], "values": {"sites": {"Na": {"Vzz_1e21_V_per_m2": -1.09, "asymmetry": 0.02, "Vzz_axis": "at 38° to its shortest bond (to S)", "isotope": "23Na", "quadrupole_coupling_size_MHz": 2.74, "highest_NQR_line_MHz": 1.37}, "Ta": {"Vzz_1e21_V_per_m2": 3.11, "asymmetry": 0.0, "isotope": "181Ta", "quadrupole_coupling_size_MHz": 238, "highest_NQR_line_MHz": 51.1}, "Se": {"Vzz_1e21_V_per_m2": 0.48, "asymmetry": 0.0}, "S": {"Vzz_1e21_V_per_m2": -0.66, "asymmetry": 0.37, "isotope": "33S", "quadrupole_coupling_size_MHz": 1.11, "highest_NQR_line_MHz": 0.57}}}, "structure": {"cell": {"a": 9.873, "c": 11.624}, "sites": [["Na", "9b", 0.1646, 0.8354, 0], ["Ta", "3a", 0, 0, 0.1682], ["Se", "3a", 0, 0, 0.3759], ["S", "9b", 0.2082, 0.7918, 0.7683]], "relaxed_in": "r²SCAN+rVV10", "starting_structure": "a calculated one from the Open Quantum Materials Database"}, "ground_state": {"method": "r²SCAN+rVV10", "program": "dft", "energy_above_hull_meV_per_atom": 109, "magnetic_order": "none"}, "notes_on_the_results": {"notes": ["Among the atoms of Na, Vzz lies along 3 different directions."]}, "run_times": {"this_property": ["r²SCAN+rVV10 single point with electric field gradients (8 atoms, 128 k-points): 37 s on 4 vCPUs (Intel Xeon)."]}}